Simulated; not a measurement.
{"material": "amorphous Si₇₂H₂₈ at 2.260 g/cm³", "nominal_atomic_percent": {"H": 28.0, "Si": 72.0}, "how_its_cells_were_made": "Learned potentials (NEPs) cooled 6 melts of about 122 atoms (starting temperature 1700 to 2100 K) at 16 to 270 K/ps, at the stated density. Of several coolings of each, the amorphous one of lowest energy was annealed by the learned potential PET-MAD. The amorphous ones were 5 from NEP89 and 1 from the NEP fitted to PBEsol. VASP, in r²SCAN+rVV10 without spin, then relaxed each glass's atoms at 0 K. Springs hindered gas molecules from forming while it was hot. The density is an input. So fast a quench leaves far more dangling bonds than a real film has, and the composition may really crystallise or unmix.", "cell": "Number 5 of 6. One cell's values scatter about the glass's.", "atoms_in_the_cell": {"H": 34, "Si": 88}, "structure": {"method": "A learned potential's quench, last relaxed in r²SCAN+rVV10 by our DFT code.", "cubic_cell_side_angstrom": 12.256, "positions_angstrom": {"H": [[1.51, 4.33, 2.71], [8.12, 5.98, 11.71], [5.12, 4.1, 1.02], [11.73, 4.95, 2.75], [6.94, 8.73, 8.42], [11.47, 9.67, 0.52], [3.78, 3.81, 2.82], [10.92, 10.65, 4.88], [4.72, 3.64, 11.89], [6.4, 2.76, 11.72], [10.51, 9.18, 3.37], [10.15, 4.66, 10.47], [10.0, 11.33, 9.78], [0.67, 1.77, 4.1], [4.16, 8.83, 7.46], [6.27, 4.93, 11.44], [7.64, 8.87, 2.41], [6.28, 7.31, 10.92], [1.71, 6.28, 0.29], [9.79, 3.19, 4.44], [9.47, 4.96, 3.01], [11.4, 5.39, 9.3], [6.46, 0.03, 8.55], [4.46, 8.54, 10.0], [1.67, 7.71, 1.91], [8.8, 1.11, 4.43], [11.08, 0.85, 4.62], [10.98, 11.67, 11.61], [9.03, 8.57, 4.64], [2.3, 8.34, 11.68], [5.27, 9.09, 11.91], [8.78, 8.33, 6.97], [3.58, 6.7, 1.52], [11.59, 2.02, 2.86]], "Si": [[2.05, 8.61, 10.24], [1.09, 10.44, 2.64], [3.84, 5.67, 4.56], [4.32, 11.92, 10.64], [4.95, 9.63, 1.02], [11.09, 7.22, 7.22], [10.25, 5.17, 6.15], [3.54, 3.45, 11.02], [11.73, 3.32, 6.69], [8.67, 10.79, 0.37], [4.79, 1.15, 1.56], [11.26, 10.77, 3.43], [7.98, 0.31, 11.33], [9.55, 1.57, 10.06], [8.15, 8.96, 5.77], [8.31, 2.08, 8.14], [1.65, 5.39, 3.74], [2.12, 1.48, 3.99], [4.8, 10.69, 4.05], [1.12, 6.82, 6.84], [11.17, 0.99, 6.11], [11.9, 1.34, 10.12], [3.4, 4.29, 6.32], [5.79, 4.56, 4.11], [7.58, 9.68, 9.36], [11.03, 1.52, 1.58], [5.02, 4.56, 7.91], [5.19, 7.25, 9.91], [9.26, 3.6, 11.03], [8.47, 2.54, 4.18], [1.91, 3.14, 0.34], [9.84, 3.36, 0.93], [8.07, 7.17, 0.36], [7.76, 11.19, 5.64], [5.38, 1.36, 5.75], [1.0, 7.64, 3.24], [10.15, 6.49, 9.23], [9.74, 11.89, 2.12], [6.8, 3.21, 5.65], [7.96, 5.69, 8.78], [3.82, 10.29, 7.45], [7.28, 6.35, 4.25], [6.16, 2.77, 8.92], [5.5, 11.36, 6.22], [2.8, 10.66, 9.49], [1.99, 8.36, 5.25], [10.31, 7.15, 0.95], [4.21, 8.01, 4.53], [4.16, 1.75, 9.6], [3.21, 2.05, 5.93], [0.82, 5.12, 12.24], [4.45, 7.71, 2.2], [0.14, 11.4, 6.95], [6.59, 6.8, 2.07], [6.45, 11.58, 9.87], [7.9, 3.01, 1.99], [12.13, 9.22, 9.9], [8.39, 4.17, 7.11], [1.18, 4.68, 5.9], [11.19, 9.55, 7.76], [12.01, 10.58, 11.72], [11.23, 5.1, 1.35], [10.69, 7.84, 11.0], [9.41, 10.8, 8.51], [5.68, 0.57, 3.58], [2.36, 1.71, 8.09], [0.53, 3.08, 8.79], [1.46, 11.57, 0.66], [10.94, 7.7, 3.08], [2.03, 10.55, 5.99], [6.08, 6.65, 7.81], [9.58, 5.99, 4.08], [0.64, 5.14, 9.9], [8.67, 8.93, 11.26], [6.23, 4.55, 1.89], [2.61, 11.49, 4.0], [7.13, 4.27, 10.44], [1.08, 12.15, 8.91], [7.72, 11.8, 3.37], [0.5, 1.35, 0.05], [7.03, 10.15, 1.91], [9.08, 0.26, 6.97], [2.06, 6.69, 8.95], [3.13, 2.62, 2.22], [6.2, 7.75, 5.75], [3.78, 11.58, 0.58], [6.75, 1.71, 0.46], [3.81, 5.38, 9.73]]}}, "density": {"method": "It's an input.", "g_per_cm3": 2.26}, "pressure": {"method": "The static pressure at that density, in r²SCAN+rVV10 by our DFT code.", "known_error": "It was within 1.5 GPa of VASP's in 19 films. It depends on the quench, and isn't a prediction of a deposited film's stress.", "gpa": 5.9}, "thermal_conductivity": {"method": "Calculated by the harmonic theory of Allen and Feldman, in r²SCAN+rVV10 without spin, by our plane-wave PAW DFT code. That relaxed the cell's atoms again at its volume, to 0.003 eV/Å, and found its force constants by perturbation theory, at 500 eV and the k-point (¼, ¼, ¼). They were interpolated to 4×4×4 wavevectors. The long-ranged forces of the Born charges are left out in this cell, where the filled and empty levels at that k-point, which may be a defect's, lie within 0.5 eV, and the levels there are smeared by 0.05 eV. A mode's diffusivity sums its couplings to the others by the heat flux, and we gave that sum's delta function a Gaussian's standard deviation of 1.2 meV, which is four spacings of the lower half of the modes. The modes have Bose–Einstein statistics, and the structure is frozen at every temperature. Anharmonicity, the long free paths of sound waves, any electrons' heat and a film's interfaces are left out.", "known_error": "It failed its check, and can read far too low. For 17 films of silicon nitride, silicon and carbon at room temperature, it gave a median 0.7 of the measured value, and 0.4 to 1.0 for eight in ten. It told them apart no better than one constant does. Hydrogenated silicon came out at a third of the measured value, and a bulk diamond-like carbon at under a tenth. Three carbon films read 0.8 to 1.5 at room temperature, and 0.4 to 0.9 at 100 K.", "at_300_k_w_per_m_k": 0.583, "along_x_y_and_z_at_300_k_w_per_m_k": [0.657, 0.574, 0.519], "by_temperature_w_per_m_k": {"100 K": 0.354, "150 K": 0.455, "200 K": 0.517, "250 K": 0.557, "300 K": 0.583, "400 K": 0.614, "500 K": 0.63, "600 K": 0.64}}, "run_times": ["r²SCAN+rVV10 relaxation, perturbation theory and Allen–Feldman sums in our DFT code (122 atoms): 1,526 s on 16 vCPUs (AMD EPYC)."]}